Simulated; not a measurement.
{"formula": "ZrSe3", "space_group": "P2_1/m", "property": "a calculation that gave no result", "of": "relaxed structure and ground state", "method": {"name": "AM05", "program": "VASP 6.6.1", "in_general": "The crystal is relaxed with density functional theory in VASP, a plane-wave PAW code, using AM05, a GGA functional, with spin. DFT starts from a learned potential's guess (PET-MAD or PET-OMat) where that lies near the starting structure, and from the starting structure too where the guess goes far. A few collinear magnetic orders are tried wherever a moment survives, and the relaxation keeps the starting symmetry unless such an order lowers it. All this is at 0 K, for perfectly ordered crystals, without zero-point energy, spin–orbit coupling, a Hubbard U or long-range dispersion forces. VASP gives the energies, forces and stresses, and our own optimiser moves the atoms and the cell, with the stress corrected for the finite cutoff."}, "notes": ["Its times may leave out other runs that it had begun."], "structure": {"relaxed_in": null, "starting_structure": "a measured one from the Crystallography Open Database", "before_relaxation": {"space_group": "P2_1/m", "cell": {"a": 5.41, "b": 3.77, "c": 9.45, "beta": 97.5}, "sites": [["Zr", "2e", 0.215, 0.25, 0.343], ["Se", "2e", 0.045, 0.25, 0.825], ["Se", "2e", 0.612, 0.25, 0.831], ["Se", "2e", 0.736, 0.25, 0.447]]}}, "notes_on_the_results": {"notes": ["The electrons did not reach self-consistency."]}, "run_times": {"this_calculation": ["VASP, AM05 single point, with its SCF unconverged, 2 runs (8 atoms, 24 k-points, spin-polarised, light settings): 5.4 to 5.9 min each on 16 vCPUs (Intel Xeon).", "VASP, check of an input that wasn't run, unfinished: 2 s on 16 vCPUs (AMD EPYC).", "Together these used 3.0 vCPU-hours."]}}